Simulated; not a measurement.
{"formula": "Fe3SnC", "space_group": "Pm-3m", "property": "barrier to an atom's migration", "of": {"atom": "C", "mechanism": "interstitial", "path": "the easiest"}, "method": {"name": "r²SCAN in a supercell, on paths from nudged elastic bands in the learned potential PET-OMat", "program": "The DFT code, with UPET 0.3.1 and ASE 3.30 for the paths", "known_error": ""}, "notes": ["The barrier is the least energy, above the lowest form of one isolated interstitial, at which the hops that were found join into an endless path. The energy to make the interstitial, its binding to other defects, and zero-point motion are left out.", "The supercell has 80 atoms and repeats every 11.1 Å, with the crystal's lattice held. The interstitial is neutral, since the crystal is a metal.", "The potential's own figures and the hops' lengths come from structures that the learned potential PET-OMat relaxed and DFT didn't. The potential was trained on PBE.", "Within one search, any second potential only recalculates the energies, with no atom moved, and its figures aren't given here.", "The search follows a limited number of forms and hops, and can miss a lower path.", "Fixed settings of the search for hops, unless a run says otherwise: BFGS relaxes the defect's forms to 0.015 eV/Å or for 150 steps, whichever comes first. Each hop is first relaxed halfway along, in up to 5 of the roomiest ways past the atoms in between. Only hops that may bear on a barrier, and a few more, get a band, by one of those ways. Another way gets one only if its middle lies below that band's top, so a lower way can be missed. A band starts with 5 to 9 images between its ends, and has springs of 1 eV/Å² and the improved tangent. FIRE moves it to 0.3 eV/Å or for 25 steps, and then, with its top image climbing and looser limits for the others, to 0.04 eV/Å or for 80 steps. A band that passes a resting place is split there. A top image that hasn't settled is then moved on its own, by BFGS. A hop is given up if its ends relax to other places, if over 0.12 eV/Å is left on its top image, or if an atom jumps over 2.2 Å between images. In a larger cell BFGS relaxes each form and saddle to 0.01 eV/Å or for 110 steps, with a saddle kept from moving along its unstable mode, or along its band if none is found. It counts as lost there if its fastest atom's distance to one of its 4 nearest neighbours changes by over 0.3 Å. Any band still running 120 minutes into the search is stopped, and so is any relaxation at 180 minutes.", "Fixed settings of the denser bands in PET-OMat: up to 12 hops that still have no saddle, and may decide the easiest path or the barrier that was asked for, get such bands from two starts, and keep the lower. Those have 7 to 35 images between their ends, whatever number the run has set, and springs of 5 eV/Å². FIRE moves them whole for up to 250 steps, and only then do their top images climb, by BFGS. They are given up 220 minutes into the search, and in this potential the search's other two limits on time are 180 minutes longer than usual.", "Fixed settings of DFT's correction of a hop: it takes up to 10 quasi-Newton steps, which start from the potential's force constants and move no atom over 0.2 Å. They end once the next is predicted to change the energy by under 0.02 eV, or 0.06 after the last that is allowed, and that change is added. A saddle whose first forces reach 0.15 eV/Å (rms) is also tested by a step off it, if any step is left.", "The values leave out spin–orbit coupling.", "The remaining notes are on the crystal's structure and ground state.", "r²SCAN puts the magnetic metals Cr, Fe and Co too low in energy beside many of their compounds, so one that has been made can seem unstable, most of all where that element is among its competing phases. r²SCAN puts grey tin, the reference for Sn, about 0.1 eV per atom too far below white tin, the metal (against the real difference in Mehl et al., arXiv:2010.07168). So a metal's formation energy can be about 0.1 eV too high for each Sn atom, as our fit to measured intermetallics also finds, with a wide scatter. That changes its energy above the hull only where elemental Sn is a competing phase.", "r²SCAN can give a metal moments that are too large, or that the real one lacks, and can choose the wrong order."], "caution": "Some of these results are doubtful; see the notes after them.", "values": {"barrier_eV": 1.04, "path_crosses_the_crystal": "in all three directions", "hops_calculated_in_DFT": [{"between": "form A and form B", "length_Å": 1.82, "saddle_above_the_lowest_form_eV": 1.04}], "neighbours_of_the_moving_atom": {"at_the_limiting_saddle": "3 Fe at 1.87 to 2.06 Å and 1 Sn at 2.15 Å", "nearest_other_atom_there": "C at 1.95 Å", "nearest_Fe_there_had_they_not_moved": "1.47 to 2.61 Å"}, "by_the_learned_potential_alone": {"barrier_without_size_correction_eV": null, "energies_along_the_limiting_hop_without_size_correction_eV": [0.0, 0.04, 0.24, 0.54, 0.77, 0.93, 0.96, 0.9, 0.87, 0.75, 0.58, 0.42, 0.36], "limiting_hop_bows_by_Å": 0.2}}, "structure": {"cell": {"a": 3.929}, "sites": [["Fe", "3c", 0, 0.5, 0.5], ["Sn", "1a", 0, 0, 0], ["C", "1b", 0.5, 0.5, 0.5]], "relaxed_in": "r²SCAN", "starting_structure": "a calculated one from the Materials Project"}, "ground_state": {"method": "r²SCAN", "program": "dft", "energy_above_hull_meV_per_atom": 172, "magnetic_order": "antiferromagnetic"}, "notes_on_the_results": {"notes": ["As the potential relaxes it in this supercell, without DFT, the interstitial can rest in several forms. Form A is at (0.00, 0.00, 0.50), with 4 Fe at 1.86 Å and 2 Sn at 2.31 Å. Form B, which is 0.36 eV higher, is at (0.29, 0.29, 0.29), with 3 Fe at 1.91 Å, 1 Sn at 2.18 Å and 1 C at 1.42 Å. Form C, which is 0.72 eV higher, is at (0.31, 0.31, 0.50), with 2 Fe at 1.81 Å and 1 C at 1.42 Å. Form D, which is 0.75 eV higher, is a pair of C atoms 1.53 Å apart, in place of one on a site of C.", "The barrier isn't corrected for the strain between the defect and its periodic copies, which is often worth 0.1 eV. The potential's correction, from a cell of 320 atoms (15.7 Å), wasn't applied, since its energies shift there against each other by up to 0.20 eV, which is more than strain would explain, so the cell's size may matter more than usual. With the larger cell's energies, the potential's own barrier would go from 0.96 to 0.76 eV. No elastic band was run there, and its forms and saddles were only relaxed again, so one of them may have turned into another.", "The supercell's net moment is 0.0 μB with the interstitial at rest, and 1.2 at the saddle. Each was started from one pattern of spins, and other states of the spins or orbitals, which weren't searched, could shift the barrier.", "On the potential's interstitial and saddle, r²SCAN found forces of 0.18 eV/Å (rms). Relaxing them in r²SCAN moved atoms by up to 0.22 Å. That took 2 steps for the interstitial and 6 steps for the saddle.", "Of 13 candidate hops, the potential has a finished band for 9. The search dropped 4 of the 13 beforehand, for lying over about 5 eV halfway or for sliding to another resting place. With no correction for the cell's size, it has the limiting hop's top at 0.96 eV. The lowest hops that this calculation left to the potential are one from form C to form D, of 0.77 Å along ⟨110⟩, with its top at 0.80 eV; one from form B to form D, in which 2 atoms move together, by 0.89 and 0.76 Å, at 0.81 eV; one from form C to form C, in which 2 atoms move together, by 1.08 and 1.08 Å, at 1.02 eV.", "The potential's own barrier has no value, since the top of a hop that may decide the barrier changes from 0.96 to 0.76 eV between supercells of 80 and 320 atoms. Taken as they stand, its energies give 0.96 eV in this supercell. PET-OMat takes no spins as input, and learned mostly from parallel ones.", "The remaining notes are on the crystal's structure and ground state.", "In its magnetic order, a distortion strains the crystal by up to 2.7%, which is averaged out in the structure that is given."]}, "run_times": {"this_property": ["The learned potential PET-OMat, relaxations and nudged elastic bands for an interstitial's hops, then single points of the smaller cell in MACE-MPA-0 (81 atoms, at least 9 paths, minima and saddles relaxed again with 321 atoms): 31 min on 16 vCPUs (AMD EPYC).", "The learned potential PET-OMat, finite-difference Hessian to precondition DFT's steps, 2 runs (81 atoms): 62 to 63 s each on 4 vCPUs (AMD EPYC).", "r²SCAN single point, 11 runs (81 atoms, 4×4×4 k-mesh, spin-polarised): 5.0 to 15 min each on 16 vCPUs (AMD EPYC), summing to 96 min.", "Together these used 34 vCPU-hours."]}}